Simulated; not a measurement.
{"material": "amorphous SiO₂/largely crystalline HfO₂ with an oxide layer of 50% Hg and 50% Sn", "family": "dipole layers between amorphous silica and largely crystalline hafnia", "design": {"dopant": "Hg", "codopant": "Sn", "share": 50}, "added_cations_1e14_per_cm2": {"Hg": 3.63, "Sn": 3.63}, "method": "Learned potentials made this structure. NEP89 quenched the two films, and PET-MAD relaxed them, and then, with every mass set to 25 u, melted the middle of the stack at 5000 K, held it at 3200 K for 4.5 ps, cooled it to 1400 K in 9 ps and then to 100 K, and relaxed it. r²SCAN at 500 eV (PAW, Γ point, dipole correction) then relaxed it for up to 12 steps, towards 0.12 eV/Å. Atoms tagged 0 stayed where the potentials put them, and those tagged 2 moved as one body. The undoped stacks' and crystalline oxides' values were calculated beforehand in the DFT code, with the same PAW files. A threshold shift is the vacuum step of a blank, which is the same stack with a layer of HfO₂, less this stack's.", "check_against_measurements": "This method missed its check: for six elements, differences between mean shifts were 0.32 V off, where 0.25 was allowed and predicting no change gives 0.44. That supports a large change's direction, and not its size. The other quantities are unchecked. No measured shift was compared for Hg. No measured shift was compared for Sn.", "limits": "There is no silicon channel, gate metal or fixed charge, and the layer was put at the interface by hand. The potentials have no explicit long-range electrostatics. PET-MAD's energies favour large dipoles more than r²SCAN's do, so it probably exaggerates differences between layers. The slab's free faces can set its gap. The melt's height is fixed by an assumed volume for each oxide, which the added thickness mostly repeats.", "note": "This is one small glass. Its step scatters from glass to glass by 0.6 to 1.2 V, depending on the layer, so only the mean of many is a prediction. A state's shares are as the DFT code divides it among the atoms, and another division would give other shares.", "zero_of_the_shifts": "The blank only adds HfO₂ to HfO₂, which should shift nothing, yet its vacuum step lies 0.26 ± 0.05 V from that of the stack with no layer, for an unknown cause. So the zero of these shifts is unsure by about that much, and those from the blank were mostly more negative than the measured ones.", "threshold_shift_of_all_cells_V": {"mean": -0.387, "standard_error": 0.074, "cells": 104, "mean_from_the_stack_with_no_layer": -0.126}, "r2SCAN": {"vacuum_step_hafnia_less_silica_eV": -1.44, "slab_gap_eV": 2.435, "highest_filled_state_shares": {"Si": 0.0, "O": 0.95, "Hf": 0.04, "Hg": 0.0, "Sn": 0.0}, "lowest_empty_state_shares": {"Si": 0.02, "O": 0.51, "Hf": 0.04, "Hg": 0.38, "Sn": 0.06}, "threshold_shift_V": -0.254, "largest_force_left_eV_per_angstrom": 0.096, "dopants": {"Hg": {"effective_coordination_number": 2.32, "oxygen_bond_angstrom": 2.058, "share_of_its_oxygens_on_Si": 0.44, "share_of_its_oxygens_on_Hf": 0.67}, "Sn": {"effective_coordination_number": 4.68, "oxygen_bond_angstrom": 2.001, "share_of_its_oxygens_on_Si": 0.29, "share_of_its_oxygens_on_Hf": 0.65}}, "Si_O_Si_bridges": 43, "oxygens_on_one_Si": 10, "O_O_bonds": 0}, "structure_from_the_learned_potentials": {"cell_angstrom": [10.5, 10.5, 29.0], "elements": "Si O O O O O Si O O O O O Si Si O Si O O O Si O O O Si O Si Si Si O O Si Si O Si Si Si O O O Si Si O Si O O Si O O O O O Si O Si O O O O Si O Si O Si O O O O O O O O O O O O O O O Hf Hf O O O O O Hf Hf Hf Hf O O O O O O O Hf O Hf Hf O Hf O Hf Hf O O O O O Hf O O O O O O Hf O O O Hf O O Hf Hf O Hf O O Hf O Hf Hf O Hf O O O O O O Hf Hf O Hg O O O O O Sn O O O Sn O Hg Sn Hg Sn Hg O O", "tags": "11011111001111111000010010000111011000100000100000101010101000101110011111122212122121211121221121222221222111211212211212111112221221221112221111111111111111111111", "positions_angstrom": [[9.526, 2.584, 11.399], [9.897, 6.596, 10.962], [5.498, 1.942, 7.711], [4.183, 7.141, 10.056], [5.892, 8.138, 11.871], [4.022, 4.584, 9.899], [3.254, 5.947, 9.504], [4.161, 0.588, 14.777], [8.62, 5.064, 6.612], [3.021, 6.167, 7.918], [1.048, 3.614, 14.726], [8.215, 1.772, 11.887], [5.123, 8.367, 10.483], [6.685, 2.064, 12.359], [1.216, 8.153, 11.795], [6.442, 6.798, 12.622], [2.642, 9.21, 13.669], [2.45, 4.68, 5.708], [6.457, 4.384, 7.94], [3.416, 8.642, 6.172], [3.221, 0.674, 7.351], [9.145, 4.106, 11.058], [1.993, 8.897, 6.968], [6.089, 3.212, 6.889], [7.18, 7.133, 14.0], [8.752, 9.887, 7.234], [2.376, 6.126, 6.403], [6.188, 8.374, 7.723], [5.011, 3.895, 5.886], [3.917, 1.61, 9.85], [0.84, 7.163, 10.568], [4.286, 0.645, 11.118], [9.232, 0.253, 5.934], [8.671, 5.601, 10.675], [0.578, 2.238, 14.054], [0.744, 7.982, 7.495], [3.233, 3.182, 7.704], [9.786, 8.64, 7.406], [0.914, 7.854, 9.109], [7.53, 5.58, 7.727], [8.826, 3.444, 6.513], [0.48, 1.343, 7.551], [0.002, 1.269, 5.992], [3.533, 9.895, 5.142], [1.896, 5.932, 10.4], [3.462, 3.5, 6.105], [7.404, 2.807, 6.041], [4.726, 8.61, 7.106], [8.807, 0.345, 8.553], [3.287, 2.171, 5.198], [2.379, 6.586, 13.558], [3.953, 1.818, 8.253], [1.572, 1.006, 14.309], [2.821, 0.724, 5.745], [3.206, 0.905, 12.289], [9.991, 2.781, 5.585], [6.159, 3.388, 11.605], [9.069, 2.975, 8.055], [1.622, 7.984, 13.372], [6.768, 6.92, 7.305], [9.789, 1.638, 8.612], [0.836, 6.633, 6.565], [2.925, 0.286, 13.76], [7.237, 9.408, 7.059], [4.156, 9.643, 10.582], [10.232, 1.885, 10.123], [0.162, 2.473, 12.534], [3.229, 7.18, 5.491], [1.272, 0.677, 5.231], [7.433, 6.046, 11.584], [6.689, 2.218, 13.987], [6.215, 8.585, 9.313], [0.946, 5.56, 19.505], [9.006, 5.395, 20.184], [1.004, 1.961, 20.079], [10.083, 5.438, 23.809], [2.026, 5.444, 23.848], [7.594, 3.696, 22.04], [2.432, 1.934, 18.628], [0.878, 0.189, 23.429], [8.502, 7.246, 18.478], [10.121, 3.688, 21.851], [2.027, 8.938, 23.848], [1.202, 3.466, 18.055], [4.828, 5.45, 23.79], [10.39, 0.171, 19.761], [3.459, 8.943, 22.314], [10.416, 3.718, 19.71], [2.556, 4.957, 14.597], [3.722, 9.076, 20.033], [4.83, 1.95, 23.792], [1.387, 0.198, 18.274], [10.12, 7.19, 21.852], [4.869, 7.195, 21.831], [1.528, 5.792, 16.304], [6.247, 1.972, 20.163], [8.711, 5.446, 22.336], [6.175, 8.8, 19.478], [8.711, 1.946, 22.336], [0.879, 7.191, 23.43], [7.596, 7.198, 22.04], [6.119, 0.198, 23.423], [4.828, 8.948, 23.788], [4.999, 7.069, 19.605], [0.88, 3.69, 23.431], [2.34, 0.19, 22.03], [4.868, 3.693, 21.835], [0.358, 8.011, 14.415], [8.941, 9.08, 20.13], [3.726, 5.343, 20.155], [6.121, 3.697, 23.423], [8.986, 3.631, 18.271], [6.019, 6.445, 17.804], [7.268, 5.448, 23.853], [6.504, 3.604, 18.171], [2.343, 3.693, 22.033], [10.084, 8.946, 23.808], [7.728, 9.178, 18.123], [9.014, 1.952, 20.254], [2.03, 1.94, 23.848], [8.964, 8.671, 16.361], [6.121, 7.198, 23.42], [6.285, 5.441, 20.027], [5.755, 0.857, 11.763], [7.673, 5.357, 18.53], [2.426, 5.237, 18.147], [3.722, 1.887, 20.199], [3.46, 1.943, 22.316], [7.271, 1.949, 23.858], [7.593, 0.2, 22.042], [5.087, 3.713, 19.734], [7.268, 8.949, 23.854], [3.459, 5.445, 22.316], [5.159, 0.194, 19.715], [2.34, 7.193, 22.029], [8.711, 8.949, 22.334], [0.976, 8.869, 20.061], [4.124, 4.746, 15.782], [3.243, 3.765, 13.099], [4.867, 0.196, 21.835], [10.088, 1.94, 23.804], [10.119, 0.186, 21.849], [10.134, 7.284, 19.725], [7.686, 2.006, 18.753], [9.038, 0.357, 18.196], [6.337, 6.792, 15.8], [8.302, 5.788, 9.123], [6.305, 9.131, 16.494], [8.934, 5.707, 16.416], [6.566, 0.44, 18.205], [4.036, 0.623, 17.998], [2.296, 8.837, 18.468], [0.595, 7.763, 17.898], [2.96, 8.977, 16.58], [3.357, 7.059, 18.38], [10.386, 7.137, 16.148], [5.159, 5.839, 12.892], [9.361, 3.799, 15.826], [4.5, 4.376, 11.768], [9.4, 10.441, 15.548], [4.582, 10.023, 16.388], [5.407, 3.418, 14.971], [9.716, 1.872, 14.948], [3.686, 3.616, 18.25]]}, "structure_after_r2SCAN": {"cell_angstrom": [10.5, 10.5, 29.0], "elements": "Si O O O O O Si O O O O O Si Si O Si O O O Si O O O Si O Si Si Si O O Si Si O Si Si Si O O O Si Si O Si O O Si O O O O O Si O Si O O O O Si O Si O Si O O O O O O O O O O O O O O O Hf Hf O O O O O Hf Hf Hf Hf O O O O O O O Hf O Hf Hf O Hf O Hf Hf O O O O O Hf O O O O O O Hf O O O Hf O O Hf Hf O Hf O O Hf O Hf Hf O Hf O O O O O O Hf Hf O Hg O O O O O Sn O O O Sn O Hg Sn Hg Sn Hg O O", "tags": "11011111001111111000010010000111011000100000100000101010101000101110011111122212122121211121221121222221222111211212211212111112221221221112221111111111111111111111", "positions_angstrom": [[9.539, 2.612, 11.379], [9.919, 6.587, 10.97], [5.498, 1.942, 7.711], [4.205, 7.114, 10.041], [5.866, 8.126, 11.868], [4.028, 4.56, 9.88], [3.262, 5.929, 9.497], [4.122, 0.697, 14.747], [8.62, 5.064, 6.612], [3.021, 6.167, 7.918], [1.155, 3.607, 14.772], [8.25, 1.771, 11.875], [5.115, 8.358, 10.471], [6.707, 2.011, 12.329], [1.246, 8.174, 11.76], [6.431, 6.782, 12.592], [2.711, 9.239, 13.616], [2.45, 4.68, 5.708], [6.457, 4.384, 7.94], [3.416, 8.642, 6.172], [3.221, 0.674, 7.351], [9.112, 4.11, 11.006], [1.993, 8.897, 6.968], [6.089, 3.212, 6.889], [7.169, 7.123, 13.966], [8.752, 9.887, 7.234], [2.376, 6.126, 6.403], [6.188, 8.374, 7.723], [5.011, 3.895, 5.886], [3.942, 1.606, 9.842], [0.856, 7.161, 10.56], [4.315, 0.628, 11.089], [9.232, 0.253, 5.934], [8.678, 5.619, 10.654], [0.608, 2.3, 14.023], [0.744, 7.982, 7.495], [3.233, 3.182, 7.704], [9.786, 8.64, 7.406], [0.914, 7.846, 9.103], [7.53, 5.58, 7.727], [8.826, 3.444, 6.513], [0.48, 1.343, 7.551], [0.002, 1.269, 5.992], [3.533, 9.895, 5.142], [1.909, 5.928, 10.398], [3.462, 3.5, 6.105], [7.404, 2.807, 6.041], [4.726, 8.61, 7.106], [8.807, 0.345, 8.553], [3.287, 2.171, 5.198], [2.418, 6.622, 13.521], [3.953, 1.818, 8.253], [1.522, 0.992, 14.195], [2.821, 0.724, 5.745], [3.252, 0.947, 12.254], [9.991, 2.781, 5.585], [6.146, 3.344, 11.616], [9.069, 2.975, 8.055], [1.673, 8.023, 13.33], [6.768, 6.92, 7.305], [9.789, 1.638, 8.612], [0.836, 6.633, 6.565], [2.925, 0.327, 13.709], [7.237, 9.408, 7.059], [4.137, 9.626, 10.567], [10.25, 1.89, 10.12], [0.176, 2.617, 12.52], [3.229, 7.18, 5.491], [1.272, 0.677, 5.231], [7.434, 6.055, 11.556], [6.686, 2.12, 13.958], [6.215, 8.591, 9.313], [0.896, 5.69, 19.484], [8.954, 5.514, 20.114], [0.966, 2.084, 20.011], [10.043, 5.572, 23.736], [1.986, 5.578, 23.775], [7.554, 3.83, 21.967], [2.396, 2.067, 18.566], [0.838, 0.322, 23.356], [8.471, 7.363, 18.405], [10.08, 3.821, 21.779], [1.987, 9.071, 23.776], [1.161, 3.61, 18.02], [4.788, 5.584, 23.717], [10.353, 0.3, 19.685], [3.418, 9.076, 22.241], [10.366, 3.839, 19.648], [2.612, 5.005, 14.582], [3.686, 9.218, 19.97], [4.789, 2.083, 23.719], [1.366, 0.321, 18.212], [10.08, 7.324, 21.779], [4.829, 7.328, 21.759], [1.563, 5.885, 16.249], [6.215, 2.1, 20.084], [8.671, 5.579, 22.263], [6.135, 8.92, 19.392], [8.671, 2.08, 22.263], [0.838, 7.324, 23.358], [7.556, 7.331, 21.968], [6.079, 0.332, 23.351], [4.788, 9.081, 23.715], [4.975, 7.206, 19.539], [0.84, 3.823, 23.358], [2.3, 0.324, 21.958], [4.828, 3.827, 21.763], [0.404, 8.084, 14.361], [8.901, 9.214, 20.046], [3.677, 5.464, 20.076], [6.081, 3.83, 23.35], [8.953, 3.753, 18.193], [5.979, 6.57, 17.747], [7.228, 5.581, 23.78], [6.464, 3.734, 18.106], [2.303, 3.827, 21.961], [10.043, 9.08, 23.735], [7.711, 9.292, 18.033], [8.973, 2.078, 20.174], [1.99, 2.073, 23.775], [8.977, 8.766, 16.299], [6.081, 7.331, 23.348], [6.244, 5.571, 19.966], [5.804, 0.801, 11.7], [7.633, 5.48, 18.473], [2.388, 5.37, 18.153], [3.686, 2.018, 20.128], [3.42, 2.076, 22.244], [7.231, 2.083, 23.785], [7.552, 0.333, 21.969], [5.052, 3.84, 19.66], [7.228, 9.083, 23.781], [3.419, 5.579, 22.243], [5.13, 0.322, 19.65], [2.3, 7.326, 21.956], [8.67, 9.082, 22.262], [0.933, 8.995, 19.989], [4.233, 4.789, 15.667], [3.205, 3.774, 13.065], [4.827, 0.33, 21.762], [10.048, 2.073, 23.732], [10.079, 0.32, 21.776], [10.098, 7.409, 19.658], [7.647, 2.129, 18.673], [9.02, 0.483, 18.1], [6.353, 6.852, 15.763], [8.317, 5.818, 9.106], [6.293, 9.24, 16.405], [8.98, 5.81, 16.364], [6.546, 0.545, 18.146], [4.032, 0.776, 17.929], [2.264, 8.965, 18.406], [0.586, 7.857, 17.837], [2.96, 9.104, 16.535], [3.323, 7.196, 18.334], [10.407, 7.233, 16.083], [5.167, 5.8, 12.848], [9.421, 3.9, 15.787], [4.488, 4.332, 11.747], [9.387, 10.539, 15.48], [4.579, 10.147, 16.349], [5.444, 3.394, 14.889], [9.73, 1.968, 14.905], [3.649, 3.752, 18.178]]}, "run_times": ["melt and quench of 2 cells with the learned potential PET-MAD, 64 runs (164 atoms): 2,399 to 5,592 s each on 4 vCPUs (AMD EPYC, Intel Xeon).", "r²SCAN relaxation, 123 runs (164 atoms): 128 to 1,615 s each on 16 vCPUs (AMD EPYC, Intel Xeon).", "HSE06 single point, 4 runs (164 atoms): 412 to 1,012 s each on 16 vCPUs (AMD EPYC, Intel Xeon)."]}